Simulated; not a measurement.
{"material": "amorphous SiO₂/largely crystalline HfO₂ with an oxide layer of 75% Ta and 25% Pr", "family": "dipole layers between amorphous silica and largely crystalline hafnia", "design": {"dopant": "Pr", "codopant": "Ta", "share": 75}, "added_cations_1e14_per_cm2": {"Pr": 1.81, "Ta": 5.44}, "method": "Learned potentials made this structure. NEP89 quenched the two films, and PET-MAD relaxed them, and then, with every mass set to 25 u, melted the middle of the stack at 5000 K, held it at 3200 K for 4.5 ps, cooled it to 1400 K in 9 ps and then to 100 K, and relaxed it. r²SCAN in our DFT code at 500 eV (PAW, Γ point, dipole correction) then relaxed it for up to 12 steps, towards 0.12 eV/Å. Atoms tagged 0 stayed where the potentials put them, and those tagged 2 moved as one body. The undoped stacks' and crystalline oxides' values were calculated beforehand in our DFT code, with the same PAW files. A threshold shift is the vacuum step of a blank, which is the same stack with a layer of HfO₂, less this stack's. The learned potential is poor for open 4f shells, so it melted La in place of Pr, and only the DFT relaxation tells the two apart. There Pr is trivalent, with its 4f electrons held in the core, so their levels are left out of the gap.", "check_against_measurements": "This method missed its check: for six elements, differences between mean shifts were 0.32 V off, where 0.25 was allowed and predicting no change gives 0.44. That supports a large change's direction, and not its size. The other quantities are unchecked. No measured shift was compared for Pr.", "limits": "There is no silicon channel, gate metal or fixed charge, and the layer was put at the interface by hand. The potentials have no explicit long-range electrostatics. PET-MAD's energies favour large dipoles more than r²SCAN's do, so it probably exaggerates differences between layers. The slab's free faces can set its gap. The melt's height is fixed by an assumed volume for each oxide, which the added thickness mostly repeats.", "note": "This is one small glass. Its step scatters from glass to glass by 0.6 to 1.2 V, depending on the layer, so only the mean of many is a prediction. A state's shares are as our DFT code divides it among the atoms, and another division would give other shares.", "caution": "Some of these results are doubtful; see the notes after them.", "zero_of_the_shifts": "The blank only adds HfO₂ to HfO₂, which should shift nothing, yet its vacuum step lies 0.26 ± 0.05 V from that of the stack with no layer, for an unknown cause. So the zero of these shifts is unsure by about that much, and those from the blank were mostly more negative than the measured ones. This layer's mean shift is negative from the blank and positive from the stack with no layer, so the calculation doesn't show which way it moves a threshold.", "threshold_shift_of_all_cells_V": {"mean": -0.26, "standard_error": 0.074, "cells": 127, "mean_from_the_stack_with_no_layer": 0.009}, "r2SCAN": {"vacuum_step_hafnia_less_silica_eV": -1.578, "slab_gap_eV": 4.051, "highest_filled_state_shares": {"O": 0.94, "Si": 0.0, "Hf": 0.06, "Ta": 0.01, "Pr": 0.0}, "lowest_empty_state_shares": {"O": 0.39, "Si": 0.01, "Hf": 0.27, "Ta": 0.28, "Pr": 0.04}, "threshold_shift_V": 0.662, "largest_force_left_eV_per_angstrom": 0.104, "dopants": {"Pr": {"effective_coordination_number": 5.91, "oxygen_bond_angstrom": 2.441, "share_of_its_oxygens_on_Si": 0.36, "share_of_its_oxygens_on_Hf": 0.45}, "Ta": {"effective_coordination_number": 4.79, "oxygen_bond_angstrom": 1.923, "share_of_its_oxygens_on_Si": 0.31, "share_of_its_oxygens_on_Hf": 0.5}}, "Si_O_Si_bridges": 40, "oxygens_on_one_Si": 16, "O_O_bonds": 0}, "structure_from_the_learned_potentials": {"cell_angstrom": [10.5, 10.5, 30.0], "elements": "O O O O O O O O O O Si O O Si O Si O Si Si Si O O Si O Si Si O O O O O O O O O Si Si Si Si O O O O Si Si Si Si O O O O O O Si O Si Si Si O Si Si O O O Si O O O O O O O O O Hf O O Hf O O O O Hf Hf O Hf Hf O O O O O O O Hf Hf Hf O O O Hf O O O O Hf O O O O O Hf Hf O O O O Hf O O O Hf Hf O O Hf Hf O O O Hf O Hf O O Hf Hf O Hf O Hf O O O O O O O Ta Pr Ta Ta O Ta O O O O O Pr O O O Ta O O Ta O O O", "tags": "11111101011001100110110011000111111010000000110010101101010001010100000021221212222211112112111112211221111222121222221121212211222221111121221111111111111111111111111111", "positions_angstrom": [[9.45, 6.01, 11.278], [10.222, 4.994, 14.826], [10.271, 10.067, 11.154], [1.656, 0.496, 9.756], [5.702, 0.057, 10.744], [8.956, 8.124, 15.655], [4.453, 9.65, 6.945], [7.169, 0.285, 18.038], [8.537, 1.467, 6.496], [0.837, 9.228, 15.165], [3.559, 6.908, 12.302], [7.376, 3.233, 5.183], [0.946, 4.693, 7.185], [2.961, 2.141, 13.102], [7.905, 9.382, 11.478], [6.876, 3.673, 9.106], [5.668, 2.308, 6.708], [9.022, 10.338, 12.108], [1.722, 2.002, 10.4], [7.638, 4.477, 6.224], [7.323, 4.882, 10.088], [6.958, 2.123, 9.617], [7.037, 1.801, 5.968], [3.736, 7.984, 9.004], [9.521, 2.715, 11.618], [0.167, 10.328, 9.621], [4.227, 7.091, 6.597], [0.634, 2.072, 6.776], [2.06, 8.692, 7.078], [7.591, 6.18, 16.645], [1.656, 1.561, 13.884], [3.979, 6.293, 10.85], [9.309, 9.866, 13.642], [8.614, 1.411, 12.01], [3.407, 8.515, 12.391], [10.15, 5.696, 7.209], [8.892, 7.1, 16.958], [1.544, 3.213, 7.514], [5.978, 0.838, 9.355], [6.539, 0.26, 5.591], [0.088, 8.867, 8.91], [5.784, 6.479, 8.574], [7.687, 3.846, 7.722], [4.573, 2.698, 7.834], [6.312, 9.252, 11.489], [4.872, 7.12, 9.763], [0.469, 8.68, 7.328], [9.09, 5.178, 6.083], [5.925, 7.945, 10.662], [5.279, 3.87, 8.749], [5.924, 9.114, 13.069], [10.352, 9.984, 6.553], [2.926, 2.311, 11.459], [9.976, 8.647, 14.471], [9.738, 0.863, 8.683], [2.302, 8.842, 15.878], [5.798, 6.813, 6.966], [8.948, 5.101, 10.053], [4.536, 1.378, 8.79], [9.944, 0.983, 7.083], [3.575, 8.362, 7.415], [8.559, 8.098, 18.223], [6.461, 5.6, 6.137], [0.501, 2.154, 11.442], [6.073, 9.755, 6.808], [3.355, 3.58, 13.844], [9.519, 5.755, 8.702], [6.605, 8.215, 6.656], [3.15, 3.108, 7.173], [6.627, 10.364, 8.224], [1.504, 2.949, 9.102], [10.481, 7.232, 6.811], [4.613, 1.31, 23.0], [3.392, 8.002, 15.038], [1.111, 8.031, 24.389], [1.108, 9.285, 22.806], [6.362, 0.049, 21.062], [6.359, 5.446, 23.289], [9.326, 3.802, 12.779], [1.113, 6.559, 23.001], [6.359, 4.072, 24.759], [8.107, 9.287, 22.806], [9.86, 5.448, 23.289], [4.612, 2.779, 24.391], [4.648, 9.99, 18.414], [0.666, 0.984, 19.932], [2.25, 6.475, 18.001], [9.894, 5.181, 21.205], [8.11, 6.562, 22.999], [4.582, 4.055, 19.138], [9.73, 0.194, 21.212], [1.114, 4.034, 22.809], [8.091, 5.691, 19.387], [6.773, 2.596, 21.173], [1.236, 1.144, 15.795], [1.295, 8.422, 20.837], [4.18, 9.691, 13.882], [2.862, 1.632, 24.817], [2.86, 4.073, 24.767], [3.082, 5.214, 21.175], [8.212, 4.069, 20.649], [9.856, 1.633, 24.816], [2.862, 6.883, 24.817], [1.621, 4.433, 18.402], [1.606, 1.299, 17.993], [4.458, 10.05, 20.432], [7.718, 6.127, 13.623], [6.36, 9.323, 24.764], [8.111, 1.315, 22.99], [4.61, 6.562, 22.998], [0.957, 9.585, 19.428], [9.858, 0.197, 23.29], [2.998, 2.652, 18.489], [6.359, 6.881, 24.816], [9.86, 6.883, 24.815], [4.616, 9.286, 22.804], [4.608, 4.034, 22.808], [2.86, 0.197, 23.289], [1.858, 2.694, 20.276], [1.986, 8.277, 17.313], [1.109, 1.31, 23.006], [4.654, 6.534, 20.356], [4.612, 8.031, 24.389], [9.584, 2.643, 20.635], [2.861, 9.324, 24.758], [8.11, 2.781, 24.385], [4.958, 3.244, 20.927], [7.639, 2.834, 18.887], [8.11, 4.039, 22.803], [6.365, 1.63, 24.814], [8.11, 8.031, 24.39], [9.859, 4.075, 24.76], [6.363, 0.194, 23.288], [4.412, 2.068, 17.144], [9.367, 3.489, 17.062], [1.204, 4.593, 20.573], [8.052, 1.084, 20.408], [9.758, 1.004, 16.076], [1.11, 2.783, 24.393], [2.616, 0.018, 21.185], [2.861, 5.445, 23.294], [9.855, 9.324, 24.761], [9.693, 7.904, 20.872], [3.464, 8.138, 20.62], [6.122, 5.142, 21.13], [10.287, 7.391, 13.533], [2.355, 6.064, 13.036], [1.364, 6.603, 19.805], [8.177, 7.451, 19.94], [6.268, 7.277, 14.951], [0.331, 4.49, 16.466], [3.387, 5.318, 14.54], [2.903, 10.365, 15.749], [5.525, 0.476, 17.076], [4.149, 6.505, 18.458], [4.929, 5.318, 15.675], [2.166, 5.615, 16.035], [9.424, 0.876, 18.806], [4.13, 1.056, 13.362], [6.209, 4.208, 17.351], [10.287, 6.289, 17.258], [9.355, 3.528, 10.208], [1.523, 3.076, 16.102], [9.393, 5.704, 13.167], [6.327, 7.772, 20.325], [5.533, 9.818, 15.594], [8.504, 1.7, 17.311], [4.707, 6.362, 13.391], [4.23, 1.636, 19.933], [6.876, 2.073, 16.341]]}, "structure_after_r2SCAN": {"cell_angstrom": [10.5, 10.5, 30.0], "elements": "O O O O O O O O O O Si O O Si O Si O Si Si Si O O Si O Si Si O O O O O O O O O Si Si Si Si O O O O Si Si Si Si O O O O O O Si O Si Si Si O Si Si O O O Si O O O O O O O O O Hf O O Hf O O O O Hf Hf O Hf Hf O O O O O O O Hf Hf Hf O O O Hf O O O O Hf O O O O O Hf Hf O O O O Hf O O O Hf Hf O O Hf Hf O O O Hf O Hf O O Hf Hf O Hf O Hf O O O O O O O Ta Pr Ta Ta O Ta O O O O O Pr O O O Ta O O Ta O O O", "tags": "11111101011001100110110011000111111010000000110010101101010001010100000021221212222211112112111112211221111222121222221121212211222221111121221111111111111111111111111111", "positions_angstrom": [[9.499, 5.953, 11.295], [10.713, 4.842, 14.576], [10.294, 10.028, 11.15], [1.664, 0.487, 9.741], [5.74, 0.047, 10.743], [8.746, 8.137, 15.667], [4.453, 9.65, 6.945], [7.021, 0.471, 18.19], [8.537, 1.467, 6.496], [0.712, 9.098, 15.362], [3.535, 6.934, 12.198], [7.376, 3.233, 5.183], [0.946, 4.693, 7.185], [2.944, 2.148, 13.096], [7.926, 9.299, 11.491], [6.876, 3.673, 9.106], [5.668, 2.308, 6.708], [9.04, 10.275, 12.104], [1.718, 1.992, 10.391], [7.638, 4.477, 6.224], [7.338, 4.879, 10.088], [6.956, 2.123, 9.614], [7.037, 1.801, 5.968], [3.736, 7.984, 9.004], [9.495, 2.653, 11.595], [0.173, 10.324, 9.618], [4.227, 7.091, 6.597], [0.634, 2.072, 6.776], [2.06, 8.692, 7.078], [7.366, 6.226, 16.715], [1.618, 1.576, 13.848], [3.96, 6.262, 10.777], [9.344, 9.816, 13.639], [8.603, 1.336, 11.972], [3.394, 8.543, 12.288], [10.15, 5.696, 7.209], [8.718, 7.08, 16.976], [1.544, 3.213, 7.514], [5.978, 0.838, 9.355], [6.539, 0.26, 5.591], [0.088, 8.867, 8.91], [5.784, 6.479, 8.574], [7.687, 3.846, 7.722], [4.573, 2.698, 7.834], [6.329, 9.23, 11.478], [4.871, 7.115, 9.743], [0.469, 8.68, 7.328], [9.09, 5.178, 6.083], [5.915, 7.928, 10.656], [5.279, 3.87, 8.749], [5.916, 9.089, 13.045], [10.352, 9.984, 6.553], [2.913, 2.31, 11.452], [9.878, 8.587, 14.548], [9.738, 0.863, 8.683], [2.279, 8.704, 15.833], [5.798, 6.813, 6.966], [8.965, 5.076, 10.054], [4.536, 1.378, 8.79], [9.944, 0.983, 7.083], [3.575, 8.362, 7.415], [8.502, 8.033, 18.306], [6.461, 5.6, 6.137], [0.484, 2.115, 11.416], [6.073, 9.755, 6.808], [3.301, 3.61, 13.803], [9.519, 5.755, 8.702], [6.605, 8.215, 6.656], [3.15, 3.108, 7.173], [6.627, 10.364, 8.224], [1.504, 2.949, 9.102], [10.481, 7.232, 6.811], [4.414, 0.882, 22.796], [3.286, 7.851, 14.898], [0.912, 7.603, 24.185], [0.909, 8.857, 22.602], [6.159, -0.258, 20.927], [6.16, 5.019, 23.085], [9.285, 3.711, 12.777], [0.914, 6.132, 22.797], [6.16, 3.644, 24.555], [7.908, 8.859, 22.602], [9.661, 5.02, 23.085], [4.413, 2.352, 24.187], [4.687, 9.7, 18.255], [0.485, 0.648, 19.69], [2.514, 6.35, 18.036], [9.756, 4.769, 20.996], [7.911, 6.134, 22.795], [4.306, 3.634, 18.841], [9.502, -0.237, 20.949], [0.914, 3.606, 22.605], [7.928, 5.709, 19.484], [6.538, 2.298, 20.642], [1.118, 0.996, 15.694], [1.16, 8.177, 20.612], [4.135, 9.663, 13.825], [2.663, 1.204, 24.613], [2.661, 3.645, 24.563], [2.97, 4.872, 20.978], [8.001, 3.829, 20.411], [9.656, 1.205, 24.612], [2.663, 6.455, 24.613], [1.542, 4.391, 18.231], [1.51, 0.86, 17.8], [4.296, 9.803, 20.205], [7.87, 5.951, 13.781], [6.161, 8.895, 24.56], [7.912, 0.887, 22.786], [4.411, 6.134, 22.794], [0.658, 9.248, 19.17], [9.659, -0.231, 23.086], [2.68, 2.471, 18.107], [6.16, 6.453, 24.612], [9.661, 6.455, 24.611], [4.417, 8.858, 22.6], [4.408, 3.607, 22.604], [2.661, -0.231, 23.085], [1.551, 2.471, 19.896], [2.238, 8.119, 17.304], [0.91, 0.882, 22.802], [4.657, 6.36, 20.41], [4.413, 7.603, 24.185], [9.196, 2.257, 20.532], [2.662, 8.896, 24.554], [7.911, 2.353, 24.181], [4.684, 2.91, 20.638], [7.726, 3.189, 18.444], [7.911, 3.611, 22.599], [6.166, 1.202, 24.61], [7.91, 7.604, 24.186], [9.66, 3.647, 24.556], [6.164, -0.233, 23.084], [4.224, 1.751, 16.951], [9.473, 3.434, 16.694], [1.08, 4.397, 20.338], [7.866, 0.746, 20.178], [9.642, 0.995, 15.9], [0.911, 2.355, 24.189], [2.359, -0.396, 20.972], [2.662, 5.017, 23.09], [9.656, 8.896, 24.557], [9.693, 7.492, 20.943], [3.299, 7.843, 20.214], [5.942, 4.779, 20.939], [10.269, 7.337, 13.643], [2.328, 6.087, 12.911], [1.256, 6.371, 19.623], [8.1, 7.413, 20.054], [6.283, 7.243, 14.822], [0.432, 4.495, 16.363], [3.347, 5.384, 14.43], [2.84, 10.216, 15.55], [5.476, 0.36, 16.991], [4.441, 6.128, 18.436], [4.946, 5.339, 15.476], [2.295, 5.556, 16.09], [9.334, 0.84, 18.55], [4.103, 1.046, 13.368], [5.978, 4.279, 17.267], [10.09, 6.193, 17.006], [9.346, 3.496, 10.196], [1.642, 2.885, 16.258], [9.513, 5.595, 13.172], [6.195, 7.584, 20.486], [5.518, 9.657, 15.531], [8.419, 1.79, 17.137], [4.69, 6.386, 13.263], [3.944, 1.276, 19.8], [6.756, 1.919, 16.215]]}, "notes_on_the_results": {"known_limit": "Where our DFT code holds a lanthanide's 4f shell in the core, it uses pslibrary's PAW files with an added f projector. That projector was set by agreement with VASP, so a repeat in VASP isn't wholly independent. "}, "run_times": ["melt and quench of 2 cells with the learned potential PET-MAD, 64 runs (170 atoms): 3,091 to 5,997 s each on 4 vCPUs (AMD EPYC, Intel Xeon).", "r²SCAN relaxation in our DFT code, 128 runs (170 atoms): 136 to 836 s each on 16 vCPUs (AMD EPYC, Intel Xeon).", "HSE06 single point in our DFT code, 4 runs (170 atoms): 491 to 578 s each on 16 vCPUs (AMD EPYC)."]}